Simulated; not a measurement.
{"formula": "RbTl2RuF6", "space_group": "Pmmn", "property": "relaxed structure and formation energy", "method": {"name": "r²SCAN", "program": "our DFT code", "known_error": "On oxides and halides in our tests, it missed measured formation enthalpies by 0.07 eV per atom and volumes by 1% on average. Its competing phases and elements may have used any of our builds. Put on one zero, their energies agreed within 0.13 meV per atom in nine of ten, but about one magnetic run in fifty ended in another state."}, "notes": ["A learned potential took the relaxation's first steps, and DFT finished it. No distortion of lower symmetry was looked for, except any that an order of spins or orbitals brings, so the crystal may be unstable against one.", "The values with spin–orbit coupling rest on a further run, with no atom moved and the spins started along c. All the others leave it out. In our tests on six compounds, our DFT code and VASP differed by 0.01 eV per atom on average in the coupling's effect on the formation energy.", "The hull is built from a list of measured and predicted phases of these elements, in the same method. Most of those were relaxed by a learned potential and then loosely by DFT, which in a few left the potential's cell as it was.", "In our tests the cohesive energies of 22 transition metals missed by 0.4 eV per atom on average, and a compound carries its elements' errors in proportion.", "Without spin–orbit coupling, which lowers free atoms of Tl, Pb, Bi and Po, the cohesive energy is too high.", "A label such as F1 counts that element's sites, in the structure's order.", "The formation energy is relative to bcc Rb, hcp Tl, hcp Ru and F₂ molecules.", "Our list of phases has no other structure of this formula, so none was compared.", "The magnetic orders were compared without spin–orbit coupling, which is strong on Ru, and can change which is lowest.", "r²SCAN can choose the wrong magnetic order, or give one to a crystal that really has none."], "caution": "Some of these results are doubtful; see the notes after them.", "values": {"formation_energy_eV_per_atom": -2.157, "energy_above_hull_meV_per_atom": 45, "cohesive_energy_eV_per_atom": 3.81, "band_gap_eV": 0.85, "gap_is_direct": false, "least_direct_gap_eV": 0.89, "density_g_per_cm3": 5.88, "volume_Å3_per_atom": 20.04, "magnetic_order": "antiferromagnetic", "kind_of_order_is_decided_in_this_method": false, "net_moment_μB_per_formula_unit": 0.0, "formation_energy_with_spin_orbit_eV_per_atom": -2.12, "band_gap_with_spin_orbit_eV": 0.79, "dimensions_of_bonding": 3, "is_polar": false, "nearest_neighbours_Å": {"Ru–F": 1.99, "Rb–F": 2.72, "Tl–F": 2.74}, "neighbours": {"Rb": "6 F (2 at 2.72, 2 at 2.74 and 2 at 2.80 Å)", "Tl": "7 F at 2.74 to 3.01 Å [2 more F at 3.35 Å]", "Ru": "6 F (2 at 1.99, 2 at 2.00 and 2 at 2.03 Å) [RuF₆ octahedron, angles 84 to 96°]", "F1": "1 Ru at 1.99 Å, 1 Rb at 2.74 Å and 3 Tl (1 at 2.75 and 2 at 3.01 Å)", "F2": "1 Ru at 2.03 Å, 2 Tl at 2.74 Å and 1 Rb at 2.80 Å", "F3": "1 Ru at 2.00 Å, 1 Rb at 2.72 Å and 2 Tl at 2.81 Å"}, "shortest_distances_of_other_pairs_Å": {"Tl–Ru": 3.56, "Tl–Tl": 3.78}, "lowest_mixture_of_other_formulas": [{"formula": "Rb2RuF6", "space_group": "P-3m1", "share_of_atoms": 0.45, "formation_energy_eV_per_atom": -2.604, "structure_is_from": "OQMD"}, {"formula": "TlF", "space_group": "Pbcm", "share_of_atoms": 0.3, "formation_energy_eV_per_atom": -1.882, "structure_is_from": "the Materials Project"}, {"formula": "Tl2RuF6", "space_group": "P-3m1", "share_of_atoms": 0.225, "formation_energy_eV_per_atom": -2.069, "structure_is_from": "OQMD"}, {"formula": "Ru", "share_of_atoms": 0.025}], "energy_above_that_mixture_meV_per_atom": 45}, "structure": {"origin_choice": 2, "cell": {"a": 6.025, "b": 9.088, "c": 7.319}, "sites": [["Rb", "2a", 0.25, 0.25, 0.1826], ["Tl", "4e", 0.25, 0.0419, 0.6817], ["Ru", "2b", 0.25, 0.75, 0.309], ["F", "4e", 0.25, 0.5313, 0.3167], ["F", "4f", 0.4996, 0.25, 0.5056], ["F", "4f", 0.5042, 0.25, 0.8748]], "relaxed_in": "r²SCAN", "before_relaxation": {"source": "a calculated one from the Alexandria database", "space_group": "Pmmn", "origin_choice": 2, "cell": {"a": 6.154, "b": 9.293, "c": 7.351}, "sites": [["Rb", "2a", 0.25, 0.25, 0.182], ["Tl", "4e", 0.25, 0.0403, 0.6789], ["Ru", "2b", 0.25, 0.75, 0.3082], ["F", "4e", 0.25, 0.531, 0.313], ["F", "4f", 0.508, 0.25, 0.5015], ["F", "4f", 0.5092, 0.25, 0.8781]]}}, "notes_on_the_results": {"notes": ["The lowest orders that were compared lie within 1 meV per magnetic atom of each other, so in this method the crystal would order only below about 10 K, if at all, unless other pairs of spins couple more strongly.", "Through its 7 F, Tl shares faces with 1 Tl and 2 Ru, edges with 2 Tl, and corners with 2 Tl and 1 Ru. Through its 6 F, Ru shares faces with 4 Tl, and corners with 2 Tl. That count leaves out Rb.", "The magnetic order is undecided, since the lowest states are too close to rank with confidence.", "The gap depends on the order: in r²SCAN and on the same k-points, another state, with a net moment of 1.0 μB per formula unit, has a gap that is 0.06 eV narrower.", "The band gap is indirect, from the zone-boundary point k = (0.5, 0.5, 0) to the zone-boundary point k = (0, 0.5, 0). The least direct gap lies at the zone-boundary point k = (0, 0.5, 0). Here k is in the reciprocal axes of the conventional cell.", "Without a U, the gap in r²SCAN of a compound with moments on an open d shell can be several times too narrow."]}, "run_times": {"relaxation_and_ground_state": ["The learned potential PET-MAD, first guess at the structure, which DFT may not use (20 atoms): 13 s on 4 vCPUs (AMD EPYC).", "Our DFT code, r²SCAN single point, 6 runs (20 atoms): from 15 s (36 k-points, light settings) to 33 s (36 k-points, spin-polarised, light settings) on 4 vCPUs (Intel Xeon), summing to 2.6 min.", "Our DFT code, r²SCAN single point, 7 runs (spin-polarised): from 14 s (40 atoms, 16 k-points, light settings) to 36 s (20 atoms, 128 k-points) on 16 vCPUs (Intel Xeon), summing to 2.7 min.", "Our DFT code, r²SCAN relaxation, 4 runs (20 atoms, spin-polarised): from 19 s to 35 s (both of those: 96 k-points, 2 steps) on 16 vCPUs (Intel Xeon), summing to 1.8 min.", "Our DFT code, r²SCAN single point with band energies, 3 runs (20 atoms, spin-polarised): from 13 s (36 k-points, bands at 13 k-points) to 65 s (96 k-points, bands at 95 k-points) on 16 vCPUs (Intel Xeon), summing to 1.9 min.", "Our DFT code, r²SCAN+SOC single point with band energies (20 atoms, 36 k-points, bands at 13 k-points): 31 s on 16 vCPUs (Intel Xeon).", "Together these used 2.0 vCPU-hours."]}}